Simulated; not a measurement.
{"formula": "FeV(PO4)2", "space_group": "P2_1/m", "property": "relaxed structure and formation energy", "method": {"name": "r²SCAN+U (U = 2.5 eV on Fe and 1 eV on V)", "program": "dft", "known_error": "On oxides and halides with a U in our tests, it missed measured formation enthalpies by 0.03 eV per atom and volumes by 1% on average. Its competing phases and elements may have used any of our builds. Put on one zero, their energies agreed within 0.13 meV per atom in nine of ten, but about one magnetic run in fifty ended in another state."}, "notes": ["A learned potential took the relaxation's first steps, and DFT finished it. No distortion of lower symmetry was looked for, except any that an order of spins or orbitals brings, so the crystal may be unstable against one.", "The hull is built from a list of measured and predicted phases of these elements, in the same method. Most of those were relaxed by a learned potential and then loosely by DFT, which in a few left the potential's cell as it was.", "The energies of the metals with a U, and of O₂, F₂ and Cl₂, each have a shift that is fitted to measured formation enthalpies.", "A label such as P1 counts that element's sites, in the structure's order.", "The formation energy is relative to Fe's fitted energy, V's fitted energy, black P (measured enthalpies usually start from red P or else from white P, which lies higher) and O₂'s fitted energy.", "Its gap is called direct or indirect in the zone of the magnetic cell, which is twice as large as the crystal's primitive cell and folds its bands.", "In our tests on oxides, the gap in r²SCAN with a U missed measured ones by 0.5 eV on average, and was about as often too wide as too narrow.", "r²SCAN+U can choose the wrong magnetic order, or give one to a crystal that really has none."], "caution": "Some of these results are doubtful; see the notes after them.", "structure": {"cell": {"a": 4.838, "b": 5.807, "c": 9.9, "beta": 90.43}, "sites": [["Fe", "2e", 0.036, 0.25, 0.2722], ["V", "2e", 0.4737, 0.25, 0.7695], ["P", "2e", 0.5895, 0.25, 0.0969], ["P", "2e", 0.9066, 0.25, 0.5942], ["O", "2e", 0.2136, 0.25, 0.6215], ["O", "2e", 0.2811, 0.25, 0.1213], ["O", "2e", 0.6461, 0.25, 0.9466], ["O", "2e", 0.8448, 0.25, 0.4445], ["O", "4f", 0.2416, 0.5456, 0.3313], ["O", "4f", 0.2623, 0.545, 0.8296]], "relaxed_in": "r²SCAN+U (U = 2.5 eV on Fe and 1 eV on V)", "before_relaxation": {"source": "a calculated one from the Alexandria database", "space_group": "P2_1/m", "cell": {"a": 4.912, "b": 5.903, "c": 10.05, "beta": 90.48}, "sites": [["Fe", "2e", 0.0348, 0.25, 0.2741], ["V", "2e", 0.4773, 0.25, 0.7706], ["P", "2e", 0.5896, 0.25, 0.0997], ["P", "2e", 0.9129, 0.25, 0.5946], ["O", "2e", 0.2177, 0.25, 0.6209], ["O", "2e", 0.284, 0.25, 0.1266], ["O", "2e", 0.6401, 0.25, 0.9502], ["O", "2e", 0.8501, 0.25, 0.4459], ["O", "4f", 0.2354, 0.5471, 0.3318], ["O", "4f", 0.2602, 0.5468, 0.8283]]}}, "values": {"formation_energy_eV_per_atom": -2.364, "energy_above_hull_meV_per_atom": 22, "band_gap_eV": 1.08, "gap_is_direct": false, "least_direct_gap_eV": 1.15, "density_g_per_cm3": 3.54, "volume_Å3_per_atom": 11.59, "magnetic_order": "antiferromagnetic", "kind_of_order_is_decided_in_this_method": true, "net_moment_μB_per_formula_unit": 0.0, "dimensions_of_bonding": 3, "is_polar": false, "nearest_neighbours_Å": {"P–O": 1.51, "Fe–O": 1.91, "V–O": 1.92}, "neighbours": {"Fe": "6 O at 1.91 to 2.12 Å [FeO₆ octahedron, uneven bonds, angles 68 to 112°]", "V": "6 O (1 at 1.92, 1 at 1.94 and 4 at 2.08 Å) [VO₆ octahedron, angles 70 to 111°]", "P1 and P2": "4 O at 1.51 to 1.57 Å", "O1 and O3": "1 P at 1.51 Å and 1 V at 1.92 to 1.94 Å (P–O–V 141 to 144°)", "O2 and O4": "1 P at 1.51 Å and 1 Fe at 1.91 to 1.95 Å (P–O–Fe 138 to 140°)", "O5 and O6": "1 P at 1.57 Å, 1 Fe at 2.07 to 2.12 Å and 1 V at 2.08 Å"}, "shortest_distances_of_other_pairs_Å": {"Fe–V": 3.77}, "lowest_mixture_of_other_formulas": [{"formula": "VPO4", "space_group": "Cmcm", "share_of_atoms": 0.5, "formation_energy_eV_per_atom": -2.574, "structure_is_from": "the Materials Project"}, {"formula": "FePO4", "space_group": "P-1", "share_of_atoms": 0.5, "formation_energy_eV_per_atom": -2.197, "structure_is_from": "the Materials Project"}], "energy_above_that_mixture_meV_per_atom": 22}, "notes_on_the_results": {"notes": ["Through its 6 O, Fe shares an edge with 1 P, and corners with 4 V and 4 P. Through its 6 O, V shares an edge with 1 P, and corners with 4 Fe and 4 P. Through its 4 O, P1 shares an edge with 1 Fe, and corners with 1 Fe and 3 V. Through its 4 O, P2 shares an edge with 1 V, and corners with 3 Fe and 1 V.", "The FePO₄ in the mixture lies 17 meV per atom below a measured form, which is in space group P3_121 (COD 1518115).", "Another structure of this formula, one from the Materials Project in space group P1, lies 3 meV per atom below the crystal, which counts as a tie, and its volume is about 4% larger.", "Occupations of the d shells' natural orbitals, out of 1 for each spin, with U = 2.5 eV on Fe and 1 eV on V: Fe, majority 1.00 × 3, 0.99 × 2 and minority 0.22 × 2, 0.11, 0.10, 0.08; V, majority 0.98 × 2, 0.23, 0.20, 0.15 and minority 0.20, 0.18, 0.11, 0.08, 0.06.", "The electrons with a U may settle in several states, and this is the lowest that a search found in this cell."]}, "run_times": {"relaxation_and_ground_state": ["The learned potential PET-OMat, first guess at the structure, which DFT may not use (24 atoms): 14 s on 4 vCPUs (AMD EPYC).", "r²SCAN+U single point, 4 runs (24 atoms): from 13 s (48 k-points, light settings) to 36 s (36 k-points, spin-polarised) on 4 vCPUs (AMD EPYC), summing to 1.9 min.", "r²SCAN+U single point, 33 runs (spin-polarised): from 10 s (48 atoms, 12 k-points, light settings) to 62 s (48 atoms, 64 k-points) on 16 vCPUs (AMD EPYC), summing to 11 min.", "r²SCAN+U search for the lowest filling of the orbitals (24 atoms, 12 k-points, spin-polarised, light settings): 4.2 min on 4 vCPUs (AMD EPYC).", "r²SCAN+U search for the lowest filling of the orbitals (48 atoms, 9 k-points, spin-polarised, light settings): 22 s on 16 vCPUs (AMD EPYC).", "r²SCAN+U relaxation, 6 runs: from 19 s (24 atoms, 144 k-points, 2 steps) to 59 s (48 atoms, 16 k-points, spin-polarised, 6 steps) on 16 vCPUs (AMD EPYC), summing to 2.9 min.", "r²SCAN+U single point with band energies, 2 runs (48 atoms, 64 k-points, spin-polarised): 73 s (bands at 40 k-points) and 1.7 min (bands at 71 k-points) on 16 vCPUs (AMD EPYC).", "Together these used 5.1 vCPU-hours."]}}